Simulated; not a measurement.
{"formula": "AgGaSe2", "space_group": "I-42d", "property": "the elastic constants, and the bulk, shear and Young's moduli", "method": {"name": "small strains, starting from the crystal as relaxed in revPBE+D3", "program": "our DFT code", "run_in": "revPBE+D3", "as_run": ["Our DFT code strained the relaxed crystal, in revPBE+D3."], "in_general": "The cell is strained slightly along each independent direction, its atoms are relaxed, and the elastic constants are read from the stresses, in the ground state's own method and magnetic order. The moduli are Hill's means for a dense polycrystal at 0 K. They say how a perfect crystal gives at first, and nothing of when it yields or breaks. Our DFT code, VASP or ABINIT gives the forces and stresses, and our own scripts fit the constants to them. Outside our DFT code they also relax the atoms, and they correct VASP's stress for its cutoff."}, "notes": ["Our DFT code strained the relaxed crystal, in revPBE+D3."], "caution": "Some of these results are doubtful; see the notes after them.", "values": {"bulk_modulus_in_GPa": null, "shear_modulus_in_GPa": null, "Young's_modulus_in_GPa": null}, "structure": {"cell": {"a": 5.982, "c": 10.872}, "sites": [["Ag", "4a", 0, 0, 0], ["Ga", "4b", 0, 0, 0.5], ["Se", "8d", 0.2782, 0.25, 0.125]], "relaxed_in": "revPBE+D3", "starting_structure": "a measured one from the Crystallography Open Database"}, "notes_on_the_results": {"notes": ["Stiffness: a strain of about 1% moves atoms by up to 0.30 Å, too far for the stresses to be taken as linear in it, so there are no reliable elastic constants. The crystal is very soft along that motion, or unstable. Atoms of the site Ag move furthest, one of them roughly along a, under the strain ε₂ = −1%, ε₅ = +1.5% (x along a and y in the plane of a and b).", "A linear fit to the stresses all the same gives, in GPa, C₁₁ = 64.4, C₁₂ = 34.6, C₁₃ = 46.4, C₃₃ = 62.3, C₄₄ = −8.8, C₆₆ = 23.8 (atoms relaxed under strains of about 1%, x along a and y in the plane of a and b). By those the crystal would be mechanically unstable. These numbers may be far off, and don't count as results."]}, "run_times": {"this_calculation": ["Our DFT code, revPBE+D3 relaxation in a fixed cell for the elastic constants, 4 runs (8 atoms, 12×12×12 k-mesh): from 90 s (5 steps) to 11 min (11 steps) on 16 vCPUs, summing to 20 min."]}}